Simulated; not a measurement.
{"formula": "Sb1.875In0.125S3", "space_group": "Pnma", "property": "random alloy", "of": {"alloy": "(Sb1-xInx)2S3", "x": 0.062}, "method": {"name": "r²SCAN+rVV10 on a special quasirandom cell of 120 atoms, at 0 K and without the entropy of mixing; the gap is HSE06's without spin–orbit coupling, self-consistent on one k-point, plus what a dense mesh adds in the end members, and with degenerate band edges averaged", "program": "The DFT code, and icet 4.0 for the arrangement", "known_error": "In our tests on 150 semiconductors to which it gave 1 to 4 eV, HSE06 missed the measured gap by 0.3 eV on average, and was up to about 1 eV too narrow in ionic ones."}, "notes": ["A point with no name holds a band edge of an end member, and in the alloy may lie on a valley's slope.", "In our tests two codes' mixing energies differed by up to 1.3 meV per atom, which here would be 0.06 eV in the interaction parameter.", "The cell holds only 3 In atoms, so it is a rough stand-in for a random alloy.", "The distances are means over each shared site's 3 or 5 nearest atoms.", "In could take 2 kinds of site, and which it prefers wasn't sought.", "The formation energy is relative to fcc In, rhombohedral Sb and orthorhombic S₈.", "Coordinates of k are in the reciprocal axes of the conventional cell."], "caution": "Some of these results are doubtful; see the notes after them.", "values": {"band_gap_eV": 1.84, "band_gap_with_spin_orbit_eV": 1.79, "gap_type": null, "valence_top_at": "Γ", "conduction_bottom_at": "Γ", "gaps_to_the_conduction_edge_at_other_points_eV": {"zone-boundary point k = (0, 0, 0.5)": 1.89, "zone-boundary point k = (0.5, 0, 0.5)": 1.93, "near k = (0.04, 0.28, 0.01)": 2.08}, "bowing_at_this_x_eV": null, "end_members_gaps_in_this_structure_eV": {"Sb2S3": 1.82}, "mixing_energy_meV_per_atom": 7.1, "interaction_parameter_eV_per_shared_site": 0.303, "formation_energy_eV_per_atom": -0.334, "density_g_per_cm3": 4.58, "volume_Å3_per_atom": 24.59, "volume_above_vegards_law_percent": -0.8, "mean_nearest_neighbour_distances_Å": {"Sb–S": 2.66, "In–S": 2.59}}, "structure": {"cell": {"a": 11.59, "b": 3.841, "c": 11.048}, "sites": [[{"Sb": 0.938, "In": 0.062}, "4c", 0.0276, 0.25, 0.1705], [{"Sb": 0.938, "In": 0.062}, "4c", 0.3531, 0.25, 0.9623], ["S", "4c", 0.0488, 0.25, 0.6266], ["S", "4c", 0.2051, 0.25, 0.3077], ["S", "4c", 0.3771, 0.25, 0.5564]], "relaxed_in": "r²SCAN+rVV10", "starting_structure": "one between the relaxed Sb2S3 and In2S3, both begun in the structure of Sb2S3, which is a measured one from the Crystallography Open Database"}, "ground_state": {"method": "r²SCAN+rVV10", "program": "dft", "energy_above_hull_meV_per_atom": 15}, "notes_on_the_results": {"notes": ["The direct and indirect gaps are too close to tell which is the smaller.", "The gap with spin–orbit coupling is HSE06's, less the 0.05 eV that the coupling takes from r²SCAN+rVV10's gap in this cell.", "The bowing has no value, since the end members' structures differ too much. Taken as they stand, the gaps would give 2.40 eV.", "That figure is of the gap at Γ, which is 1.96 eV in Sb2S3 and 2.27 in In2S3.", "In the form that it relaxes to, In2S3 has a gap of 2.22 eV.", "In2S3 keeps this space group, but differs much from Sb2S3 in its atoms' places or its cell's shape, and the mixing energy and Vegard's law are taken from that form.", "By a learned potential, In2S3 would distort in this structure and gain 27 meV per atom. Its energy and volume leave that out, while the alloy's cell was free to distort, so the mixing energy may be too low, and the departure from Vegard's law may be the distortion's.", "Among measured and predicted phases the hull is of Sb2S3 (Pnma) and InSbS3 (Pnma), and lies 8 meV per atom below those end members.", "The structure is the supercell's average, in Sb2S3's symmetry, and the atoms lie up to 0.58 Å from its sites. A learned potential took the relaxation's first steps, and DFT finished it."]}, "run_times": {"this_property": ["r²SCAN+rVV10 single point, 2 runs (20 atoms): 5 s (12 k-points) and 15 s (20 k-points, spin-polarised) on 4 vCPUs (AMD EPYC).", "r²SCAN+rVV10 relaxation, 2 runs (20 atoms): 28 s (90 k-points, 5 steps) and 39 s (20 k-points, 8 steps) on 4 vCPUs.", "r²SCAN+rVV10 single point with band energies, 2 runs (20 atoms, 20 k-points): 4 s (bands at 17 k-points) and 9 s (bands at 59 k-points) on 16 vCPUs (AMD EPYC).", "r²SCAN+rVV10 single point with band energies, 2 runs (20 atoms, 20 k-points, bands at 8 k-points): 7 to 8 s each on 4 vCPUs (AMD EPYC).", "r²SCAN+rVV10+SOC single point with band energies (20 atoms, 12 k-points, bands at 13 k-points): 11 s on 16 vCPUs (AMD EPYC).", "The learned potential PET-MAD, first guess at the structure, which DFT may not use (20 atoms): 16 s on 4 vCPUs (Intel Xeon).", "r²SCAN+rVV10 single point, 4 runs (20 atoms): from 24 s to 45 s (both of those: 48 k-points) on 4 vCPUs, summing to 2.4 min.", "r²SCAN+rVV10 relaxation, 6 runs: from 6 s (20 atoms, 20 k-points, 2 steps) to 4.2 min (120 atoms, 2×2×2 k-mesh, 9 steps) on 16 vCPUs (Intel Xeon), summing to 5.2 min.", "r²SCAN+rVV10 single point with band energies, 4 runs: from 5 s (20 atoms, 20 k-points, bands at 11 k-points) to 1.7 min (120 atoms, 1 k-point, bands at 7 k-points) on 16 vCPUs (Intel Xeon), summing to 2.2 min.", "r²SCAN+rVV10 single point with band energies, 2 runs (20 atoms, 6 k-points, bands at 6 k-points): 9 to 21 s each on 4 vCPUs (Intel Xeon).", "The learned potential PET-MAD, relaxations of the shaken end members, with the choice of their supercell (120 atoms): 2.5 min on 4 vCPUs (Intel Xeon).", "HSE06 single point with band energies, 2 runs (20 atoms, bands at 6 k-points): 23 s (24 k-points) and 39 s (32 k-points) on 32 vCPUs (Intel Xeon).", "HSE06 single point with band energies, 2 runs (20 atoms, 6 k-points, bands at 6 k-points): 84 to 99 s each on 16 vCPUs (Intel Xeon).", "icet and the learned potential PET-MAD, search for a special quasirandom structure, and its relaxation to start DFT from (120 atoms): 74 s on 4 vCPUs (Intel Xeon).", "r²SCAN+rVV10+SOC single point with band energies, 3 runs: from 15 s (20 atoms, 6 k-points, bands at 6 k-points) to 3.1 min (120 atoms, 1 k-point, bands at 1 k-point) on 16 vCPUs (Intel Xeon), summing to 3.7 min.", "HSE06 single point with unfolded bands (120 atoms, 1 k-point, bands at 4 k-points): 52 min on 32 vCPUs (Intel Xeon).", "Together these used 33 vCPU-hours.", "Of these, the runs added for a random alloy's supercell (methods run: r²SCAN+rVV10, a learned potential, HSE06, r²SCAN+rVV10+SOC) used 33 vCPU-hours.", "A calculation may also rest on runs that weren't added for it.", "Its runs, timed or not, include those on its pure end members."]}}